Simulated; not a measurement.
{"formula": "GdRh2Si2", "space_group": "I4/mmm", "property": "relaxed structure and ground state", "method": {"name": "rev-vdW-DF2", "program": "VASP 6.6.1", "in_general": "The crystal is relaxed with density functional theory in VASP, a plane-wave PAW code, using rev-vdW-DF2, a nonlocal van der Waals functional, with spin. DFT starts from a learned potential's guess (PET-MAD or PET-OMat) where that lies near the starting structure, and from the starting structure too where the guess goes far. A few collinear magnetic orders are tried wherever a moment survives, and the relaxation keeps the starting symmetry unless such an order lowers it. All this is at 0 K, for perfectly ordered crystals, without zero-point energy, spin–orbit coupling or a Hubbard U. VASP gives the energies, forces and stresses, and our own optimiser moves the atoms and the cell, with the stress corrected for the finite cutoff."}, "values": {"volume_Å3_per_atom": 16.46, "density_g_per_cm3": 8.46, "formation_energy_eV_per_atom": -1.098, "band_gap_eV": 0.0, "magnetic_order": "antiferromagnetic", "net_spin_moment_μB_per_formula_unit": 0.0, "largest_atomic_spin_moment_μB": 7.0}, "structure": {"cell": {"a": 4.054, "c": 10.014}, "sites": [["Gd", "2a", 0, 0, 0], ["Rh", "4d", 0, 0.5, 0.25], ["Si", "4e", 0, 0, 0.3776]], "relaxed_in": "rev-vdW-DF2", "starting_structure": "a calculated one from the Materials Project", "before_relaxation": {"space_group": "I4/mmm", "cell": {"a": 4.054, "c": 10.013}, "sites": [["Gd", "2a", 0, 0, 0], ["Rh", "4d", 0, 0.5, 0.25], ["Si", "4e", 0, 0, 0.3769]]}}, "notes_on_the_results": {"notes": ["Relaxed GdRh₂Si₂: space group I4/mmm, 5 atoms in the primitive cell, 16.46 Å³ per atom, 8.46 g/cm³", "Neighbours: Gd has 8 Si at 3.12 Å and 8 Rh at 3.22 Å. Rh has 4 Si at 2.40 Å, 4 Rh at 2.87 Å and 4 Gd at 3.22 Å. Si has 4 Rh at 2.40 Å, 1 Si at 2.45 Å and 4 Gd at 3.12 Å.", "Formation energy: −1.098 eV per atom, from hcp Gd (space group P6_3/mmc, antiferromagnetic in rev-vdW-DF2, unlike the real metal), fcc Rh (space group Fm-3m) and Si (space group Fd-3m).", "Magnetism: antiferromagnetic, with no net moment. Spins are parallel out to 5.73 Å, and opposed in all of the Gd–Gd pairs at 5.77 Å and in none at 8.11 Å. The spins form alternating (001) layers, 5.0 Å apart. The moments within atomic spheres, whose radii are about 0.4 of each atom's shortest bond and so grow with it, are Gd ±7.00 μB.", "This is the lowest state found from four collinear starts. On the structure relaxed from parallel spins, rougher runs with fewer k-points give the states these energies in meV per Gd, by the share of Gd–Gd pairs that are opposed: this order (none at 4.06 Å, none at 5.74 Å and all at 5.77 Å), −19.8; all at 4.06 Å, none at 5.74 Å and half at 5.77 Å, −12.0; half at 4.06 Å, all at 5.74 Å and half at 5.77 Å, −0.7; parallel, 0. With each relaxed and with the full k-points, this state lies 17.8 meV per Gd below parallel spins.", "Band gap (rev-vdW-DF2): none, so it is a metal. The density of states at the Fermi level, averaged over about 0.1 eV, is 0.35 per eV per atom."]}, "run_times": {"this_calculation": ["VASP, rev-vdW-DF2 single point, 7 runs (spin-polarised): from 39 s (5 atoms, 75 k-points, light settings) to 4.1 min (10 atoms, 144 k-points, light settings) on 16 vCPUs, summing to 15 min.", "The learned potential PET-OMat, finite-difference Hessian to precondition DFT's relaxation, 2 runs: 9 s (10 atoms) and 12 s (5 atoms) on 4 vCPUs (AMD EPYC).", "VASP, rev-vdW-DF2 relaxation, 2 runs (spin-polarised, 3 steps): 2.5 min (5 atoms, 243 k-points) and 6.9 min (10 atoms, 288 k-points) on 16 vCPUs (AMD EPYC).", "VASP, rev-vdW-DF2 single point with band energies (10 atoms, 288 k-points, bands at 91 k-points, spin-polarised): 4.5 min on 16 vCPUs (AMD EPYC).", "Together these used 7.7 vCPU-hours."]}}